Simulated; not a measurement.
{"formula": "Li2SiSe3", "space_group": "Cmc2_1", "property": "orbital make-up of the electronic states", "method": {"name": "r²SCAN, with Löwdin's projections of the states", "program": "our DFT code", "known_error": "In our tests on 61 crystals, our DFT code and VASP agreed within 0.05 eV on a centre and 1 point on a share nine times in ten, but another choice of orbitals often changes a share by 10 to 60% of itself, and typically moves a centre by 0.1 eV, or by 0.3 for an early metal's d and 0.7 for a metal's p."}, "notes": ["Our DFT code projects the states on free atoms' orbitals, made orthogonal by Löwdin's method, and our own script averages over energy, so counts and shares are approximate.", "A shell's centre is the mean energy of the middle 80% of its filled states, over all its element's atoms, and its marks are the means around their 10% and 90% points. Its count includes its share of the bonds, so a formally empty shell has one too.", "Energies are from the valence-band top, and states are counted down to −17 eV. A shell may have gaps between its marks, so its centre is a mean and needn't be a level. Weight in a distant band can pull a mark far out, and the centre too.", "The shares of the highest filled and the lowest empty state are means over any states that are degenerate with them. Those within 0.3 eV can differ, since a flatter band nearby can outweigh that state.", "These states are calculated without spin–orbit coupling, which would split Se 4p.", "The remaining notes are on the crystal's structure and ground state.", "The gap in r²SCAN is typically 20 to 30% too narrow, by our tests."], "caution": "Some of these results are doubtful; see the notes after them.", "values": {"filled_shells": {"Si 3p": {"electrons_per_atom": 2.2, "centre_eV": null, "lower_mark_eV": null, "upper_mark_eV": -2.4}, "Se 4p": {"electrons_per_atom": 4.8, "centre_eV": -1.81, "lower_mark_eV": -4.7, "upper_mark_eV": -0.3}}, "shares_within_0.3_eV_of_the_valence_band_top_percent": {"Se 4p": 97, "the rest": 3}, "shares_within_0.3_eV_of_the_conduction_band_bottom_percent": {"Se 4p": 39, "Si 3p": 17, "the rest": 44}, "shares_of_the_highest_filled_state_percent": {"Se 4p": 98, "the rest": 2}, "shares_of_the_lowest_empty_state_percent": {"Se 4p": 38, "Si 3p": 16, "the rest": 46}}, "structure": {"cell": {"a": 12.222, "b": 7.115, "c": 6.362}, "sites": [["Li", "8b", 0.1649, 0.1526, 0], ["Si", "4a", 0, 0.3371, 0.4847], ["Se", "4a", 0, 0.3544, 0.8587], ["Se", "8b", 0.154, 0.1924, 0.3948]], "relaxed_in": "r²SCAN", "starting_structure": "a calculated one, made by putting other elements into a structure from the Materials Project or the Crystallography Open Database and relaxing it with the learned potential PET-OMat"}, "ground_state": {"method": "r²SCAN", "program": "our DFT code", "energy_above_hull_meV_per_atom": 9, "magnetic_order": "none"}, "notes_on_the_results": {"notes": ["Part of Si 3p lies far down, among the s bands, which pull its lower mark down to −12.4 eV, and can pull its centre too, which comes out at −5.53 eV, so neither is given as a value.", "The rest of the states lies in shells that aren't named, such as most elements' outer s, or in no orbital, as between the atoms. At the conduction-band bottom it is so large that the named shells are a poor description. Most metals' empty p shells aren't projected on, so their neighbours' counts and shares take in part of that weight.", "The remaining notes are on the crystal's structure and ground state.", "An estimate puts this formula's other structure higher. It rests on a stored DFT result in our DFT code's r²SCAN+rVV10, shifted by a fit to the scale of our DFT code's r²SCAN. Only the shift depends on a structure that a learned potential relaxed."]}, "run_times": {"this_property": ["Our DFT code, r²SCAN single point with density of states (12 atoms, 4×4×4 k-mesh, 9×9×9 k-mesh for the density of states): 34 s on 16 vCPUs (Intel Xeon)."]}}